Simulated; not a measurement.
{"formula": "Er2Co7B3", "space_group": "P6/mmm", "property": "plasma frequency and Fermi velocity", "method": {"name": "r²SCAN", "program": "Our DFT code and BoltzTraP2 26.3.1", "known_error": "In our tests on 28 metals, its plasma frequencies missed the measured ones by 13% in the median and were mostly too high, most of all in the magnets Fe and FeSn, at 1.7 and 2.6 times the measured."}, "notes": ["BoltzTraP2 interpolated the bands from 915 irreducible k-points. The sums over the Fermi surface are at 300 K, without spin–orbit coupling. The plasma frequency is Drude's, unscreened. All electrons are taken to have one mean free path λ, which isn't calculated. Correlations that make electrons heavier are left out.", "These are the figures of the magnetic order that is given, and can change much with that order.", "The remaining notes are on the crystal's structure and ground state.", "Er is calculated as trivalent, with its 4f electrons held in the core, so their moment and levels are left out. Its PAW file is pslibrary's, regenerated with an added f projector that was set by agreement with VASP.", "r²SCAN puts the magnetic metals Cr, Fe and Co too low in energy beside many of their compounds, so one that has been made can seem unstable, most of all where that element is among its competing phases.", "r²SCAN can give a metal moments that are too large, or that the real one lacks, and can choose the wrong order."], "caution": "The crystal's structure or ground state is in some doubt; see the notes after the results.", "values": {"plasma_frequency_eV": 2.2, "rms_fermi_velocity_1e5_m_per_s": 2.38, "resistivity_times_mean_free_path_1e-16_ohm_m2": 28.1, "lowest_plasma_frequency_eV": 1.86, "highest_plasma_frequency_eV": 2.75, "resistivity_times_mean_free_path_along_best_axis_1e-16_ohm_m2": 23.1, "resistivity_times_mean_free_path_along_worst_axis_1e-16_ohm_m2": 31.5, "spin_polarisation_of_current_percent": 24}, "structure": {"cell": {"a": 4.996, "c": 12.588}, "sites": [["Er", "1a", 0, 0, 0], ["Er", "1b", 0, 0, 0.5], ["Er", "2e", 0, 0, 0.2641], ["Co", "2c", "1/3", "2/3", 0], ["Co", "6i", 0.5, 0, 0.1533], ["Co", "6i", 0.5, 0, 0.385], ["B", "2d", "1/3", "2/3", 0.5], ["B", "4h", "1/3", "2/3", 0.2706]], "relaxed_in": "r²SCAN", "starting_structure": "a calculated one from the Materials Project"}, "ground_state": {"method": "r²SCAN", "program": "our DFT code", "energy_above_hull_meV_per_atom": 24, "magnetic_order_without_4f_moments": "ferromagnetic", "kind_of_order_is_decided_in_this_method": false}, "notes_on_the_results": {"notes": ["The plasma frequency is 1.86 eV in the ab plane and 2.75 along c, with a root mean square of 2.20.", "The resistivity times λ is 31.5 × 10⁻¹⁶ Ω m² in the ab plane and 23.1 along c, with a harmonic mean of 28.1.", "The mean plasma frequency is 1.73 eV for the majority spin and 1.35 eV for the minority spin, which add in squares. In these sums the two spins have 0.11 and 0.26 states per eV and atom, with root-mean-square velocities of 3.45 and 1.75 × 10⁵ m/s. With one relaxation time, the current's spin polarisation is 24%, in favour of the majority spin.", "The remaining notes are on the crystal's structure and ground state.", "The magnetic order is undecided, since the lowest states are too close to rank with confidence.", "In its magnetic order, a distortion shifts atoms by up to 0.03 Å, which is averaged out in the structure that is given.", "The search for the ground state has two passes, and its times and messages cover both. That descent is used where it ends clearly lower. The competing phases had no such descent, so a magnetic one may have a lower state too, which would raise the crystal against it.", "The filling of the orbitals can lower the symmetry, and so split sites and k-points that would be equivalent. The space group, polarity and names of k-points here are those of the structure with any slight distortion averaged out. To within 0.01 Å, the relaxed atoms themselves have the space group Cmmm."]}, "run_times": {"this_property": ["Our DFT code, r²SCAN single point with band energies, 14 runs (24 atoms, 400 k-points, spin-polarised): from 69 s (bands at 160 k-points) to 3.0 min (bands at 229 k-points) on 16 vCPUs (Intel Xeon), summing to 28 min.", "BoltzTraP2, band interpolation and Boltzmann transport, 4 runs (24 atoms): from 8 s (26 bands, 144 irreducible k-points) to 15 s (26 bands, 915 irreducible k-points) on 4 vCPUs, summing to 45 s.", "Together these used 7.5 vCPU-hours."]}}